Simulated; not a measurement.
{"formula": "MgCoCr4O8", "space_group": "F-43m", "property": "electronic permittivity and Born charges", "method": {"name": "HSE06 perturbation theory, with the ions held, on the structure from r²SCAN+U (U = 2.3 eV on Co and 1 eV on Cr), in its magnetic order and averaged over that order's domains", "program": "dft", "known_error": "In our tests of HSE06 on 15 magnetic insulators, beside four in which it gave no value or didn't finish, the electronic permittivity was typically 6% from the measured one, and no crystal's mean error was much over 10%, except in two compounds of Eu, whose values were 20 and 51% too high."}, "notes": ["The indices and the reflectance, at normal incidence, hold well below the gap and above the vibrations, and the polarisability is by Clausius and Mossotti's relation.", "Tensors have x along a and y in the plane of a and b, and a Born tensor is that of the atom at its site's listed position, with a row for each direction of the field. An element's sites are numbered in the structure's order.", "The structure's stability wasn't tested in HSE06.", "The remaining notes are on the crystal's structure and ground state.", "In our tests on oxides, the gap in r²SCAN with a U missed measured ones by 0.5 eV on average, and was about as often too wide as too narrow.", "r²SCAN+U can choose the wrong magnetic order, or give one to a crystal that really has none."], "caution": "The crystal's structure or ground state is in some doubt; see the notes after the results.", "values": {"electronic_permittivity": 4.32, "refractive_index": 2.08, "principal_refractive_indices": [2.078, 2.078, 2.078], "birefringence": 0.0, "reflectance_below_the_gap": 0.123, "electronic_polarisability_Å3_per_formula_unit": 18.2, "electronic_permittivity_tensor": [[4.32, 0, 0], [0, 4.32, 0], [0, 0, 4.32]], "born_charges_e": [{"site": "Mg", "mean": 2.24}, {"site": "Co", "mean": 2.32}, {"site": "Cr", "mean": 3.0, "tensor": [[3.0, 0.6, 0.6], [0.6, 3.0, 0.6], [0.6, 0.6, 3.0]]}, {"site": "O1", "mean": -2.11, "tensor": [[-2.11, -0.03, -0.03], [-0.03, -2.11, -0.03], [-0.03, -0.03, -2.11]]}, {"site": "O2", "mean": -2.03, "tensor": [[-2.03, 0.13, 0.13], [0.13, -2.03, 0.13], [0.13, 0.13, -2.03]]}]}, "structure": {"cell": {"a": 8.347}, "sites": [["Mg", "4a", 0, 0, 0], ["Co", "4c", 0.25, 0.25, 0.25], ["Cr", "16e", 0.6254, 0.6254, 0.6254], ["O", "16e", 0.3866, 0.3866, 0.3866], ["O", "16e", 0.864, 0.864, 0.864]], "relaxed_in": "r²SCAN+U (U = 2.3 eV on Co and 1 eV on Cr)", "starting_structure": "a calculated one, made by putting other elements into a structure from the Materials Project or the Crystallography Open Database and relaxing it with the learned potential PET-OMat"}, "ground_state": {"method": "r²SCAN+U", "program": "dft", "energy_above_hull_meV_per_atom": 1, "magnetic_order": "antiferromagnetic"}, "notes_on_the_results": {"notes": ["The remaining notes are on the crystal's structure and ground state.", "In rougher runs, whose k-points may differ, another magnetic order lies only 0.5 meV per Co or Cr atom above the one that is given, and has a gap in r²SCAN+U that is about 0.3 eV narrower.", "In its magnetic order, a distortion strains the crystal by up to 0.5% and shifts atoms by up to 0.02 Å, which is averaged out in the structure that is given."]}, "run_times": {"this_property": ["HSE06 single point (28 atoms, 15 k-points, spin-polarised): 4.1 min on 16 vCPUs (Intel Xeon).", "HSE06 DFPT permittivity and Born charges with their ground state (28 atoms, 15 k-points, further k-points of its own for the field's response, spin-polarised): 4.6 min on 32 vCPUs (Intel Xeon).", "Together these used 3.6 vCPU-hours."]}}